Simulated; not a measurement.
{"subject": "Diffusion of one Mo adatom on W(211)", "series": ["Adatoms on W(211), in which the adatom changes", "Mo adatoms on metals' bcc (211) faces, in which the substrate's metal changes"], "substrate": "The cell has W₈₄ and one adatom, in 10.93 × 13.38 Å at 90°, and is 23.1 Å high. It was cut from the bcc crystal (a = 3.154 Å in PBEsol), with close-packed rows along x, and its lowest 36 atoms are held. The clean slab was relaxed in each semilocal method, also from one random shake, which found nothing lower by over 0.02 eV. No other reconstruction was tried, whatever the real face does.", "method": {"PBEsol": "Plane-wave PAW in the DFT code, with a cutoff of 420 eV (the middle of a smooth one), 3 × 3 k-points centred on Γ, Gaussian smearing of 0.15 eV extrapolated to zero, and a dipole correction. Sites and saddles were run without spin, unless a test of each found a lower magnetic state. Each site and saddle is converged to 0.03 eV/Å on DFT's own forces, and each saddle's DFT curvature along its path is negative or nearly zero, unless a doubt says otherwise. Forces had an SCF tolerance of 1e-6 eV an atom, which is looser than the default. Each energy had the default, and the program's search for lower electronic states. In a magnetic slab that search keeps the order of the slab's moments.", "r²SCAN+rVV10": "Converged in the same way at its own lattice constant (+0.2%), with a cutoff of 450 eV. Its points began at PBEsol's, and it had no search of its own for other sites or paths.", "RPBE": "Converged in the same way at its own lattice constant (+1.4%), with a cutoff of 420 eV. Its points began at PBEsol's, and it had no search of its own for other sites or paths.", "search": "The learned potential PET-MAD-S v1.6.0, corrected to this case's 33 PBEsol points, proposed the structures. From 9 unlike places it found 1 site and traced 2 paths between sites, and 4 exchanges with one surface atom, of which DFT followed the lowest if it came within about 0.6 eV of the hops. Every energy here is DFT's, but which sites a saddle joins, and the stability of each point in other directions, rest on that corrected potential.", "left_out": "The energies have no zero-point or thermal part, and no spin–orbit coupling. The cell is neutral, and the surface has no defects but those named."}, "known_errors": ["Against 87 measured barriers on flat faces, mostly of metals, r²SCAN+rVV10's median error is 26% (0.08 eV), more often too high than too low, which misses our mark of 20%. Between cases that share an adatom or a substrate and differ by over 0.1 eV, it has the right order in 169 of 186 pairs, with a mean error of 47% of the mean difference. The measurements have errors too, and those of different laboratories sometimes differ severalfold. On the 67 that all three have, the median errors are 25% in r²SCAN+rVV10, 26% in PBEsol and 19% in RPBE.", "Against 26 measured adsorption energies of metal atoms, nearly all on metals, r²SCAN+rVV10's median error is 26% (0.53 eV; always guessing the measured median gives 15%), and it binds too strongly in 21. That misses our mark of 10%.", "A harder search from other starts, begun on another potential, was made for 24 random cases of this sort. It changed none of 31 barriers by over 0.03 eV, and 2 more had a value in only one of the searches. Rearranged structures are only met by chance, and it met one over 0.1 eV below the usual search's lowest in 1 of those cases. In one its lowest site was 1.6 eV (20%) higher.", "In 15 random cases on flat metals, two more layers with a finer k-mesh and more vacuum changed barriers by a mean of 0.01 eV (2% of their mean size) and at most 0.03 eV, and adsorption energies by a mean of 0.04 eV (1% or less of their mean size) and at most 0.14 eV. In 1 case the larger cell gave no barrier. In one more the two cells' lowest sites were unlike structures, 2.8 eV apart.", "In 11 random cases on flat metals, a wider cell changed barriers by a mean of 0.01 eV (3% of their mean size) and at most 0.07 eV, and adsorption energies by a mean of 0.04 eV (1% of their mean size) and at most 0.11 eV. In one more the two cells' lowest sites were unlike structures, 1.1 eV apart."], "meanings": "An adsorption energy is from the clean slab and the free atom, and is negative where the atom binds. A barrier for hopping is the highest saddle on the lowest route that was found from the adatom's lowest site to a copy of it, less that site's energy. A structure counts as rearranged, and not as a site, if an atom of the slab has left its place, or if the adatom lies over 2 Å below where it would touch the slab from above (by covalent radii). In an exchange the adatom takes a surface atom's place, and that atom becomes the adatom. Its barrier also counts from the lowest site.", "doubts": ["Some of these results are doubtful; see the notes after them."], "energies_eV": {"barrier for hopping, in the easiest direction": {"PBEsol": 0.764, "r²SCAN+rVV10": 0.781, "RPBE": 0.736}, "barrier for hopping, in any other direction": {"PBEsol": 2.86, "r²SCAN+rVV10": 2.769, "RPBE": 2.555}, "barrier for exchange with a surface atom": {"PBEsol": 1.869, "r²SCAN+rVV10": 1.973, "RPBE": 1.813}, "adsorption energy": {"PBEsol": -6.675, "r²SCAN+rVV10": -5.563, "RPBE": -5.333}}, "agreement_between_methods": ["The barrier for hopping spans 0.045 eV among these 3 methods, or 6% of their mean size.", "The adsorption energy spans 1.342 eV among these 3 methods, or 23% of their mean size.", "Of the easiest hop and exchange, the easiest hop is lower in PBEsol, r²SCAN+rVV10 and RPBE.", "They agree on the sign of each energy that more than one of them gives."], "rates_per_second": {"about": "At 25, 100, 250 and 400 °C, for crossing one copy of that saddle from the site that its barrier counts from, by transition-state theory with no tunnelling or recrossing. Every method takes PBEsol's prefactors, which treat the adatom alone, on a held slab, as a quantum harmonic oscillator. The prefactors haven't been checked against measurements, and an error of 0.1 eV in a barrier changes a rate 49-fold at 25 °C and 5.6-fold at 400 °C.", "hopping, in the easiest direction": {"prefactor": "2.9e12, 2.9e12, 2.9e12, 2.9e12 (from vibrations of 2.6, 3.4 and 6.7 THz at the site, and 3.0 and 6.7 THz across the saddle)", "PBEsol": "3.6e-1, 1.4e2, 1.3e5, 5.5e6", "r²SCAN+rVV10": "1.8e-1, 8.3e1, 8.7e4, 4.1e6", "RPBE": "1.1e0, 3.4e2, 2.4e5, 9.0e6", "fastest_over_slowest": "5.8, 4.1, 2.7, 2.2"}, "hopping, in any other direction": {"prefactor": "2.2e12, 2.2e12, 2.2e12, 2.2e12 (from vibrations of 2.6, 3.4 and 6.7 THz at the site, and 3.9 and 6.8 THz across the saddle)", "PBEsol": "1.0e-36, 5.2e-27, 6.2e-16, 8.5e-10", "r²SCAN+rVV10": "3.4e-35, 8.8e-26, 4.6e-15, 4.1e-9", "RPBE": "1.4e-31, 6.8e-23, 5.3e-13, 1.6e-7", "fastest_over_slowest": "1.4e5, 1.3e4, 8.7e2, 1.9e2"}, "exchange with a surface atom": {"prefactor": "2.9e12, 2.9e12, 2.9e12, 2.9e12 (assumed to be that for hopping in the easiest direction, so these rates may be tenfold off or more)", "PBEsol": "7.5e-20, 1.7e-13, 2.9e-6, 3.0e-2", "r²SCAN+rVV10": "1.3e-21, 6.6e-15, 2.9e-7, 4.9e-3", "RPBE": "6.6e-19, 9.5e-13, 1.0e-5, 7.8e-2", "fastest_over_slowest": "5.1e2, 1.4e2, 35, 16"}}, "routes_in_PBEsol": {"barrier for hopping, in the easiest direction": "The route runs along the close-packed rows. On the corrected potential the route has 1 move, of 2.7 Å, and advances by (2.7, 0.0) Å.", "barrier for hopping, in any other direction": "The route runs across the close-packed rows. On the corrected potential the route has 1 move, of 4.5 Å, and advances by (0.0, 4.5) Å.", "barrier for exchange with a surface atom": "On the corrected potential the W atom that is pushed out ends 5.3 Å from where the adatom was, across the close-packed rows."}, "sites_and_saddles_in_PBEsol": {"lowest site": {"nearest_neighbours_A": "1 W at 2.42, 2 W at 2.64", "height_over_the_clean_slab's_outermost_atom_A": 1.11, "most_displaced_atom_of_the_slab": "W, by 0.09 Å", "adatom's_Bader_charge_e": -0.1, "adatom's_Hirshfeld_moment_muB": 0.0, "change_in_the_work_function_eV": -0.09, "atoms_around_the_adatom_A": "Mo 0.00 0.00 0.00; W 0.78 0.00 -2.29; W -1.01 -2.20 -1.07; W -1.01 2.20 -1.07; W -2.00 0.00 -2.18; W 1.71 -2.20 -1.08; W 1.71 2.20 -1.08; W 3.49 0.00 -2.21; W -0.20 -2.24 -3.51; W -0.20 2.24 -3.51"}, "saddle of the hop in the easiest direction": {"energy_over_the_lowest_site_eV": 0.764, "nearest_neighbours_A": "1 W at 2.38, 2 W at 2.58", "height_over_the_clean_slab's_outermost_atom_A": 1.1, "most_displaced_atom_of_the_slab": "W, by 0.16 Å", "adatom's_Bader_charge_e": -0.07, "adatom's_Hirshfeld_moment_muB": 0.0, "change_in_the_work_function_eV": -0.04, "adatom's_rough_share_of_the_motion_along_the_path": 0.94, "atoms_around_the_adatom_A": "Mo 0.00 0.00 0.00; W -0.35 0.00 -2.36; W 0.66 2.27 -1.05; W 0.66 -2.27 -1.05; W -2.06 -2.22 -1.08; W -2.06 2.22 -1.08; W 2.39 0.00 -2.15; W -3.07 0.00 -2.17; W 3.35 -2.23 -1.07; W 3.35 2.23 -1.07"}, "saddle of the hop in another direction": {"energy_over_the_lowest_site_eV": 2.86, "nearest_neighbours_A": "1 W at 2.33, 1 W at 2.34", "height_over_the_clean_slab's_outermost_atom_A": 1.86, "most_displaced_atom_of_the_slab": "W, by 0.09 Å", "adatom's_Bader_charge_e": -0.01, "adatom's_Hirshfeld_moment_muB": 0.0, "change_in_the_work_function_eV": -0.23, "adatom's_rough_share_of_the_motion_along_the_path": 0.95, "atoms_around_the_adatom_A": "Mo 0.00 0.00 0.00; W 1.41 0.00 -1.85; W -1.48 0.00 -1.82; W 0.31 -2.24 -2.93; W 0.31 2.24 -2.93; W -0.57 0.00 -4.26"}, "saddle of the exchange": {"energy_over_the_lowest_site_eV": 1.869, "nearest_neighbours_A": "1 W at 2.38, 1 W at 2.46, 2 W at 2.81", "height_over_the_clean_slab's_outermost_atom_A": 0.58, "most_displaced_atom_of_the_slab": "W, by 1.74 Å, with its neighbours 1 Mo at 2.38, 1 W at 2.52, 1 W at 2.55, 1 W at 2.88 Å", "adatom's_Bader_charge_e": -0.08, "adatom's_Hirshfeld_moment_muB": 0.0, "change_in_the_work_function_eV": -0.09, "adatom's_rough_share_of_the_motion_along_the_path": 0.52, "atoms_around_the_adatom_A": "Mo 0.00 0.00 0.00; W 0.38 -2.34 0.21; W -1.03 1.44 -1.72; W -2.62 -0.83 -0.59; W 1.79 1.38 -1.67; W 2.72 -0.87 -0.58; W 0.78 -0.82 -2.88; W -1.91 -0.84 -2.99; W 0.02 3.61 -0.58; W -1.04 -3.09 -1.73; W 1.81 -3.10 -1.75"}, "end of the exchange": {"nearest_neighbours_A": "1 W at 2.57, 1 W at 2.64, 1 W at 2.66, 1 W at 2.72, 1 W at 2.73, 1 W at 2.74, 1 W at 3.07", "height_over_the_clean_slab's_outermost_atom_A": 0.05, "most_displaced_atom_of_the_slab": "W, by 2.70 Å, with its neighbours 1 W at 2.41, 1 W at 2.64, 1 Mo at 2.66 Å", "place": "in the place of the atom that it pushed out", "adatom's_Bader_charge_e": -0.04, "adatom's_Hirshfeld_moment_muB": 0.0, "change_in_the_work_function_eV": -0.06, "atoms_around_the_adatom_A": "Mo 0.00 0.00 0.00; W 0.80 0.04 -2.44; W -0.99 -2.19 -1.10; W 1.05 -2.22 1.03; W 2.72 -0.01 -0.02; W -0.99 2.27 -1.13; W -2.74 0.04 -0.04; W 1.74 2.26 -1.14; W -1.92 0.04 -2.43; W 1.79 -2.20 -1.27"}}, "clean_surface": {"work_function_eV": {"PBEsol": 4.35, "r²SCAN+rVV10": 4.4, "RPBE": 4.12}, "top_layer's_d_band_centre_from_the_Fermi_level_eV": {"PBEsol": {"W": -0.02}}, "largest_Hirshfeld_moment_of_an_atom_muB": {"PBEsol": 0.0, "r²SCAN+rVV10": 0.44, "RPBE": 0.0}}, "free_atom": {"moment_muB": {"PBEsol": 6.0, "r²SCAN+rVV10": 6.0, "RPBE": 6.0}}, "notes_on_the_results": {"doubts": ["For the lowest site, saddle of the hop in the easiest direction, saddle of the hop in another direction and clean slab, the program warned in r²SCAN+rVV10 that it couldn't confirm the electronic state as the lowest.", "The clean slab is magnetic in r²SCAN+rVV10 (up to 0.44 μB on an atom), but not in PBEsol and RPBE. That magnetism may be an error of the functional, which its values then carry."]}, "run_times": ["r²SCAN+rVV10 relaxation of a bulk metal in the DFT code (1 atoms): 9 s on 8 vCPUs (AMD EPYC).", "r²SCAN+rVV10 relaxation of a clean slab (84 atoms): 4,214 s on 16 vCPUs (AMD EPYC).", "PBEsol relaxation of a bulk metal in the DFT code (1 atoms): 8 s on 8 vCPUs (AMD EPYC).", "PBEsol relaxation of a clean slab, 2 runs (84 atoms): 179 to 301 s each on 16 vCPUs (AMD EPYC).", "search for sites and paths on the learned potential PET-MAD-S v1.6.0 (85 atoms): 221 s on 8 vCPUs (Intel Xeon).", "PBEsol single points that steer the search in the DFT code, 4 runs (85 atoms): 283 to 691 s each on 16 vCPUs (AMD EPYC, Intel Xeon).", "search for sites and paths on the learned potential PET-MAD-S v1.6.0, corrected to the DFT points so far, 5 runs (85 atoms): 149 to 750 s each on 8 vCPUs (AMD EPYC, Intel Xeon).", "PBEsol points that settle a minimum, and its search for lower states, in the DFT code, 2 runs (85 atoms): 359 to 575 s each on 16 vCPUs (AMD EPYC).", "PBEsol points that settle a saddle, and its search for lower states, in the DFT code, 3 runs (85 atoms): 432 to 649 s each on 16 vCPUs (AMD EPYC, Intel Xeon).", "PBEsol single point of a clean slab, with the search for lower states, in the DFT code (84 atoms): 324 s on 16 vCPUs (AMD EPYC).", "PBEsol states of a free atom in the DFT code (1 atoms): 10 s on 8 vCPUs (AMD EPYC).", "PBEsol single points for the adatom's vibrations in the DFT code, 3 runs (85 atoms): 350 to 503 s each on 16 vCPUs (Intel Xeon).", "r²SCAN+rVV10 single point of a clean slab, with the search for lower states, in the DFT code (84 atoms): 3,521 s on 16 vCPUs (AMD EPYC).", "r²SCAN+rVV10 states of a free atom in the DFT code (1 atoms): 25 s on 8 vCPUs (AMD EPYC).", "r²SCAN+rVV10 points that settle a minimum, and its search for lower states, in the DFT code (85 atoms): 3,742 s on 16 vCPUs (AMD EPYC).", "r²SCAN+rVV10 points that settle a saddle, and its search for lower states, in the DFT code, 3 runs (85 atoms): 3,660 to 9,175 s each on 16 vCPUs (AMD EPYC, Intel Xeon).", "RPBE relaxation of a bulk metal in the DFT code (1 atoms): 7 s on 8 vCPUs (AMD EPYC).", "RPBE relaxation of a clean slab, 2 runs (84 atoms): 270 to 388 s each on 16 vCPUs (AMD EPYC).", "RPBE single point of a clean slab, with the search for lower states, in the DFT code (84 atoms): 469 s on 16 vCPUs (AMD EPYC).", "RPBE states of a free atom in the DFT code (1 atoms): 9 s on 8 vCPUs (AMD EPYC).", "RPBE points that settle a minimum, and its search for lower states, in the DFT code (85 atoms): 459 s on 16 vCPUs (AMD EPYC).", "RPBE points that settle a saddle, and its search for lower states, in the DFT code, 3 runs (85 atoms): 695 to 937 s each on 16 vCPUs (AMD EPYC, Intel Xeon).", "PBEsol points that settle a minimum, and its search for lower states, in the DFT code (85 atoms): 55 s on one H100.", "PBEsol points that settle a saddle, and its search for lower states, in the DFT code (85 atoms): 51 s on one H100.", "r²SCAN+rVV10 points that settle a saddle, and its search for lower states, in the DFT code (85 atoms): 211 s on one H100.", "RPBE points that settle a saddle, and its search for lower states, in the DFT code (85 atoms): 46 s on one H100."]}